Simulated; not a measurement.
{"formula": "Ti3Ga", "space_group": "P6_3/mmc", "property": "a calculation that gave no result", "of": {"calculation": "a core-hole calculation", "settings": {"element": "Ti", "functional": "hse06"}}, "method": {"name": "a core-hole calculation in HSE06, for the crystal as relaxed in r²SCAN", "program": "dft"}, "structure": {"cell": {"a": 5.683, "c": 4.62}, "sites": [["Ti", "6h", 0.8293, 0.6586, 0.25], ["Ga", "2c", "1/3", "2/3", 0.25]], "relaxed_in": "r²SCAN", "starting_structure": "a measured one from the Crystallography Open Database"}, "ground_state": {"method": "r²SCAN", "program": "dft", "energy_above_hull_meV_per_atom": 0, "magnetic_order": "none"}, "notes_on_the_results": {"notes": ["The supercell needed more memory than a run is given here."]}, "run_times": {"this_calculation": ["HSE06 single point (8 atoms, 384 k-points): 43 s on 16 vCPUs (AMD EPYC).", "HSE06 ΔSCF core-level binding energy from a ground state and a spin-polarised core-hole run, out of memory (48 atoms, 4×4×4 k-mesh): 10 s on 32 vCPUs (AMD EPYC).", "Together these used 17 vCPU-minutes."]}}